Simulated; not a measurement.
{"title": "Ga in place of In, by its depth in InP(110)", "sort": "surface segregation", "process": "epitaxy on InP from the vapour, or its doping, pretreatment or contamination", "equation": "Ga (deep) + In (shallow) → Ga (shallow) + In (deep)", "surface": "InP(110): unreconstructed, and the face of cleavage rather than the usual one of growth. It is clean.", "series": [{"series": "surface segregation, as the face changes (dopant: Ga; its sublattice: cation sites; crystal: InP; cover: none)", "what_changes": "the face", "here": "(110)"}, {"series": "surface segregation, as the dopant changes (its sublattice: cation sites; crystal: InP; face: (110); cover: none)", "what_changes": "the dopant", "here": "Ga"}, {"series": "surface segregation, as the crystal changes (dopant: Ga; its sublattice: cation sites; face: (110); cover: none)", "what_changes": "the crystal", "here": "InP"}], "method": {"slab": "The slab has 9 atomic layers, and was built at the bulk's r²SCAN+rVV10 lattice constants. Its lowest layer is held, as is the underside's ending of H. The top's reconstruction and cover were chosen, and weren't tested against others. The dopant was relaxed from the lattice's sites. No other form, such as an interstitial, was searched for. For this record DFT relaxed all but the 24 held atoms of the slab's 120 (GaIn₅₃P₅₄H₁₂), in a periodic cell of 12.49 by 11.77 Å at 90° (1.47 nm²) that is 30 Å high.", "dft": "Plane-wave PAW DFT in our DFT code, with a cutoff of 510 eV (around which the plane waves fade out), a 2×2 mesh of k-points shifted from Γ by 0.5 and 0.5 of a step, Gaussian smearing of 0.02 eV and a dipole correction. Structures were converged on r²SCAN+rVV10's own forces, to 0.03 eV/Å unless a doubt says otherwise, by our optimiser, in which a learned potential only chooses the next point. Each energy is then a single point with a search for lower electronic states, magnetic ones included. The values in HSE06-D3(BJ), rev-vdW-DF2, RPBE and ωB97M-V are such single points on r²SCAN+rVV10's structures, and not those methods' own minima or saddles. RPBE has no dispersion term, so can put a state that dispersion binds, as it does a large adsorbed molecule, far too high.", "search": "Each slab was relaxed by DFT from the built lattice, with no search for rebuilt forms, so a lower form may exist."}, "known_errors": ["This sort of step missed our check against measurements. Against 6 measured segregation enthalpies on Si(001) and Ge(001), r²SCAN+rVV10 was off by 0.29 eV on average (53% of their mean size), and too low in 4. On the same structures the error was 0.30 eV (53%) in HSE06-D3(BJ), 0.26 eV (47%) in rev-vdW-DF2, 0.28 eV (51%) in RPBE. Of 9 differences over 0.3 eV between those cases, r²SCAN+rVV10 had the right sign in 8, and was off by 0.39 eV (72%) on average. The references are all one laboratory's, from growth that may not have reached equilibrium, and no compound was checked.", "On our structures, mostly of non-metals, VASP's single points repeated 133 of r²SCAN+rVV10's barriers to 0.008 eV on average (1% of their mean size), and 159 reaction energies to 0.012 eV (1%). A finer k-mesh moved such values by under 0.01 eV on average (under 1%), and by 0.17 eV at most.", "Segregation energies can depend more on the k-mesh than that average, where the dopant gives a carrier. A dopant can also give its carrier to the surface's own states, and its energy then needn't have levelled off by the deep reference's layer.", "Energies are electronic ones, extrapolated to no smearing, with no zero-point, thermal or entropy terms and no spin–orbit coupling. They hold for this slab and coverage, and the slab's size wasn't varied for this case."], "values": [{"quantity": "segregation energy to the top atomic layer", "definition": "The neutral slab's energy with the Ga atom there, less that with it in the sixth atomic layer, so it's negative where the shallower site is favoured. There is one Ga atom to 147 Å² of the face, so neither state is the dilute bulk's.", "eV": {"r²SCAN+rVV10": 0.03, "HSE06-D3(BJ)": 0.02, "rev-vdW-DF2": 0.06, "RPBE": 0.04, "ωB97M-V": -0.01}, "agreement": "The slab's 4 methods with dispersion lie on both sides of zero, and span 0.07 eV."}, {"quantity": "segregation energy to the second atomic layer", "definition": "As for the value before, at this site.", "eV": {"r²SCAN+rVV10": -0.02, "HSE06-D3(BJ)": -0.03, "rev-vdW-DF2": 0.0, "RPBE": 0.0, "ωB97M-V": -0.02}, "agreement": "The slab's 4 methods with dispersion span 0.03 eV."}, {"quantity": "segregation energy to the third atomic layer", "definition": "As for the value before, at this site.", "eV": {"r²SCAN+rVV10": -0.01, "HSE06-D3(BJ)": -0.01, "rev-vdW-DF2": -0.01, "RPBE": -0.02, "ωB97M-V": -0.01}, "agreement": "The slab's 4 methods with dispersion agree on the sign, and span 0.00 eV."}, {"quantity": "segregation energy to the fourth atomic layer", "definition": "As for the value before, at this site.", "eV": {"r²SCAN+rVV10": -0.01, "HSE06-D3(BJ)": -0.01, "rev-vdW-DF2": -0.01, "RPBE": 0.0, "ωB97M-V": -0.01}, "agreement": "The slab's 4 methods with dispersion agree on the sign, and span 0.00 eV."}], "states": {"about": "All of these are r²SCAN+rVV10's, unless a key names another method. An atom's number is its place in the cell, and a bonded neighbour is any atom within about 1.3 times the sum of the covalent radii, which at a saddle can be a mere contact. A slab's gap and edges are those of the whole thin slab at its k-points, surface states and underside included, so they aren't the material's own. Those points omit Γ, so they can overstate even the slab's gap, and serve only to compare states. The dipole is the whole cell's, and is positive where its positive end is on top.", "each": [{"state": "Ga in the top atomic layer", "formula": "GaIn₅₃P₅₄H₁₂", "forms_relaxed_by_dft": 1, "bonded_neighbours_Å": {"Ga8": "P20 2.33, P5 2.34, P4 2.34"}, "bader_charges_e": {"Ga8": 0.82}, "gap_eV": {"r²SCAN+rVV10": 1.83, "HSE06-D3(BJ)": 2.24}, "band_edges_from_the_vacuum_eV": {"r²SCAN+rVV10": {"highest_filled": -5.58, "lowest_empty": -3.75}, "HSE06-D3(BJ)": {"highest_filled": -5.77, "lowest_empty": -3.54}}, "dipole_e_Å": -0.06, "positions_Å": "P4 2.24 4.28 24.21; P5 6.08 4.28 24.21; Ga8 4.16 5.41 23.51; P20 4.16 7.21 22.02"}, {"state": "Ga in the second atomic layer", "formula": "GaIn₅₃P₅₄H₁₂", "forms_relaxed_by_dft": 1, "bonded_neighbours_Å": {"Ga16": "P4 2.37, P13 2.40, P14 2.40, P28 2.41"}, "bader_charges_e": {"Ga16": 0.9}, "gap_eV": {"r²SCAN+rVV10": 1.89, "HSE06-D3(BJ)": 2.29}, "band_edges_from_the_vacuum_eV": {"r²SCAN+rVV10": {"highest_filled": -5.55, "lowest_empty": -3.66}, "HSE06-D3(BJ)": {"highest_filled": -5.74, "lowest_empty": -3.46}}, "dipole_e_Å": -0.03, "positions_Å": "P4 2.08 3.99 24.07; P13 0.11 1.48 21.92; P14 4.05 1.48 21.92; Ga16 2.08 2.86 21.98; P28 2.08 4.24 20.01"}, {"state": "Ga in the third atomic layer", "formula": "GaIn₅₃P₅₄H₁₂", "forms_relaxed_by_dft": 1, "bonded_neighbours_Å": {"Ga32": "P44 2.38, P20 2.40, P28 2.41, P29 2.41"}, "bader_charges_e": {"Ga32": 0.92}, "gap_eV": {"r²SCAN+rVV10": 1.86, "HSE06-D3(BJ)": 2.26}, "band_edges_from_the_vacuum_eV": {"r²SCAN+rVV10": {"highest_filled": -5.56, "lowest_empty": -3.71}, "HSE06-D3(BJ)": {"highest_filled": -5.76, "lowest_empty": -3.5}}, "dipole_e_Å": -0.04, "positions_Å": "P20 4.16 7.20 21.79; P28 2.20 4.40 19.91; P29 6.13 4.40 19.91; Ga32 4.16 5.79 19.84; P44 4.16 7.18 17.91"}, {"state": "Ga in the fourth atomic layer", "formula": "GaIn₅₃P₅₄H₁₂", "forms_relaxed_by_dft": 1, "bonded_neighbours_Å": {"Ga40": "P28 2.39, P52 2.40, P38 2.40, P37 2.40"}, "bader_charges_e": {"Ga40": 0.93}, "gap_eV": {"r²SCAN+rVV10": 1.87, "HSE06-D3(BJ)": 2.27}, "band_edges_from_the_vacuum_eV": {"r²SCAN+rVV10": {"highest_filled": -5.56, "lowest_empty": -3.69}, "HSE06-D3(BJ)": {"highest_filled": -5.75, "lowest_empty": -3.48}}, "dipole_e_Å": -0.04, "positions_Å": "P28 2.08 4.22 19.78; P37 0.12 1.48 17.79; P38 4.04 1.48 17.79; Ga40 2.08 2.86 17.81; P52 2.08 4.23 15.85"}, {"state": "Ga in the sixth atomic layer", "formula": "GaIn₅₃P₅₄H₁₂", "forms_relaxed_by_dft": 1, "bonded_neighbours_Å": {"Ga64": "P52 2.40, P61 2.40, P62 2.40, P76 2.40"}, "bader_charges_e": {"Ga64": 0.93}, "gap_eV": {"r²SCAN+rVV10": 1.87, "HSE06-D3(BJ)": 2.27}, "band_edges_from_the_vacuum_eV": {"r²SCAN+rVV10": {"highest_filled": -5.56, "lowest_empty": -3.69}, "HSE06-D3(BJ)": {"highest_filled": -5.75, "lowest_empty": -3.48}}, "dipole_e_Å": -0.04, "positions_Å": "P52 2.08 4.23 15.59; P61 0.12 1.48 13.65; P62 4.05 1.48 13.65; Ga64 2.08 2.85 13.63; P76 2.08 4.23 11.67"}]}, "run_times": ["r²SCAN+rVV10 relaxation in our DFT code, with the learned potential PET-MAD choosing the steps, 5 runs (120 atoms): 149 to 241 s each on 16 vCPUs (AMD EPYC, Intel Xeon).", "r²SCAN+rVV10 single point in our DFT code, with a search for lower electronic states, 5 runs (120 atoms): 163 to 576 s each on 16 vCPUs (AMD EPYC, Intel Xeon, Intel Xeon 6975P-C).", "rev-vdW-DF2 single point in our DFT code, with a search for lower electronic states, 5 runs (120 atoms): 130 to 246 s each on 16 vCPUs (AMD EPYC, AMD EPYC 9755, Intel Xeon, Intel Xeon 6975P-C).", "RPBE single point in our DFT code, with a search for lower electronic states, 5 runs (120 atoms): 111 to 216 s each on 16 vCPUs (AMD EPYC, Intel Xeon).", "HSE06-D3(BJ) single point in our DFT code, with a search for lower electronic states, 4 runs (120 atoms): 30 to 32 s each on one H100.", "ωB97M-V single point in our DFT code, with a search for lower electronic states, 5 runs (120 atoms): 91 to 101 s each on one H100.", "HSE06-D3(BJ) single point in our DFT code, with a search for lower electronic states (120 atoms): 3,728 s on 16 vCPUs (Intel Xeon)."]}